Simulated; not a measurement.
{"formula": "SrAu6Ge3", "space_group": "R3", "property": "relaxed structure and formation energy", "method": {"name": "r²SCAN", "program": "dft", "known_error": "On alloys and other crystals with few anions or none in our tests, it missed measured formation enthalpies by 0.05 eV per atom and volumes by 1.5% on average. Its competing phases and elements may have used any of our builds. Put on one zero, their energies agreed within 0.13 meV per atom in nine of ten, but about one magnetic run in fifty ended in another state."}, "notes": ["A learned potential took the relaxation's first steps, and DFT finished it. No distortion of lower symmetry was looked for, except any that an order of spins or orbitals brings, so the crystal may be unstable against one.", "The values with spin–orbit coupling rest on a further run, with no atom moved. All the others leave it out.", "The hull is built from a list of measured and predicted phases of these elements, in the same method. Most of those were relaxed by a learned potential and then loosely by DFT, which in a few left the potential's cell as it was.", "In our tests the cohesive energies of 22 transition metals missed by 0.4 eV per atom on average, and a compound carries its elements' errors in proportion.", "The states at the Fermi level are averaged over about 0.1 eV.", "A label such as Au1 counts that element's sites, in the structure's order.", "The formation energy is relative to fcc Sr (ferromagnetic in r²SCAN, unlike the real metal; the moments lower that metal by about 8 meV per Sr atom), fcc Au and diamond Ge.", "Our list of phases has no other structure of this formula, so none was compared."], "values": {"formation_energy_eV_per_atom": -0.189, "energy_above_hull_meV_per_atom": 100, "cohesive_energy_eV_per_atom": 3.59, "band_gap_eV": 0.0, "states_at_fermi_level_per_eV_per_atom": 0.41, "unenhanced_sommerfeld_coefficient_mJ_per_K2_per_mol_of_atoms": 0.97, "density_g_per_cm3": 11.46, "volume_Å3_per_atom": 21.54, "magnetic_order": "none", "formation_energy_with_spin_orbit_eV_per_atom": -0.196, "band_gap_with_spin_orbit_eV": 0.0, "states_at_fermi_level_with_spin_orbit_per_eV_per_atom": 0.39, "dimensions_of_bonding": 3, "is_polar": true, "nearest_neighbours_Å": {"Au–Ge": 2.47, "Sr–Ge": 3.1}, "neighbours": {"Sr": "1 Ge at 3.10 Å and 12 Au (3 at 3.13, 3 at 3.30 and 6 at 3.70 Å)", "Au1": "3 Ge (1 at 2.60, 1 at 2.64 and 1 at 2.66 Å), 4 Au (1 at 2.88, 2 at 2.98 and 1 at 3.06 Å) and 2 Sr at 3.30 and 3.70 Å", "Au2": "3 Ge (1 at 2.47, 1 at 2.61 and 1 at 2.83 Å), 4 Au (1 at 2.88, 2 at 2.89 and 1 at 3.06 Å) and 2 Sr at 3.13 and 3.70 Å", "Ge1": "6 Au (3 at 2.47 and 3 at 2.64 Å)", "Ge2": "6 Au (3 at 2.60 and 3 at 2.83 Å)", "Ge3": "6 Au (3 at 2.61 and 3 at 2.66 Å) and 1 Sr at 3.10 Å"}, "lowest_mixture_of_other_formulas": [{"formula": "SrAu5", "space_group": "P6/mmm", "share_of_atoms": 0.6, "formation_energy_eV_per_atom": -0.482, "structure_is_from": "the Materials Project"}, {"formula": "Ge", "share_of_atoms": 0.3}, {"formula": "Au", "share_of_atoms": 0.1}], "energy_above_that_mixture_meV_per_atom": 100}, "structure": {"cell": {"a": 6.769, "c": 16.288}, "sites": [["Sr", "3a", 0, 0, 0], ["Au", "9b", 0.0107, 0.2592, 0.1731], ["Au", "9b", 0.1507, 0.3868, 0.3528], ["Ge", "3a", 0, 0, 0.2959], ["Ge", "3a", 0, 0, 0.5456], ["Ge", "3a", 0, 0, 0.8096]], "relaxed_in": "r²SCAN", "before_relaxation": {"source": "a calculated one from the Alexandria database", "space_group": "R3", "cell": {"a": 6.881, "c": 16.36}, "sites": [["Sr", "3a", 0, 0, 0], ["Au", "9b", 0.0107, 0.2599, 0.1726], ["Au", "9b", 0.1492, 0.3877, 0.3514], ["Ge", "3a", 0, 0, 0.2959], ["Ge", "3a", 0, 0, 0.544], ["Ge", "3a", 0, 0, 0.809]]}}, "notes_on_the_results": {"notes": ["No lower state came from starting with parallel spins."]}, "run_times": {"relaxation_and_ground_state": ["The learned potential PET-MAD, first guess at the structure, which DFT may not use (10 atoms): 13 s on 4 vCPUs (AMD EPYC).", "r²SCAN single point, 4 runs (10 atoms): from 19 s (50 k-points, spin-polarised) to 43 s (162 k-points, spin-polarised, light settings) on 4 vCPUs (Intel Xeon), summing to 2.0 min.", "r²SCAN single point (10 atoms, 432 k-points): 14 s on 16 vCPUs (Intel Xeon).", "r²SCAN relaxation (10 atoms, 6×6×6 k-mesh, 5 steps): 26 s on 16 vCPUs (Intel Xeon).", "r²SCAN single point with band energies (10 atoms, 6×6×6 k-mesh, bands at 172 k-points): 27 s on 16 vCPUs (Intel Xeon).", "r²SCAN single point with density of states (10 atoms, 98 k-points, 784-point k-mesh for the density of states): 15 s on 16 vCPUs (Intel Xeon).", "r²SCAN+SOC single point with density of states (10 atoms, 98 k-points, 784-point k-mesh for the density of states): 77 s on 16 vCPUs (Intel Xeon).", "Together these used 51 vCPU-minutes."]}}